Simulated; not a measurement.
{"series": "Responses to fields and strains: AlN with 4 X on cation sites and 4 Ti on cation sites, in a cell of 48 formula units, as a film at -2% strain", "what_changes": "the element X", "about": "These values are gathered from the members' own records, and the series may have further members that aren't given here. A pair of members is compared in the methods that have both. The methods disagree on it if two put it in opposite orders, each by more than any stated margin, and it's otherwise too close to tell if one is within that margin. Signs are counted likewise. A percentage is null where the mean size is within the margin. Agreement between methods doesn't show that they're right.", "quantities": [{"quantity": "the wurtzite phase's static permittivity along c", "methods_and_checks": ["DFT, for one domain at 0 K, from structures that the learned potential PET-MAD proposed. Each functional has its own relaxations. Against measurements, the static permittivity of stress-free cells in r²SCAN+rVV10 had errors of −35 to +15% (9 values) in AlN and its alloys."], "members": [{"member": "Mg", "r²SCAN+rVV10": 10.3, "r²SCAN": 10.33, "PBEsol": 11.05, "LDA": 10.8}, {"member": "Ca", "r²SCAN+rVV10": 10.92, "r²SCAN": 10.98, "PBEsol": 11.72, "LDA": 11.43}, {"member": "Zn", "r²SCAN+rVV10": 10.71, "r²SCAN": 10.76, "PBEsol": 11.47, "LDA": 11.19}], "agreement": {"margin": 0.05, "all methods": {"on_each_member's_sign": {"agree": 3, "disagree": 0}, "on_each_pair's_order": {"agree": 3, "disagree": 0}}, "r²SCAN against r²SCAN+rVV10": {"on_each_member's_sign": {"agree": 3, "disagree": 0}, "on_each_pair's_order": {"agree": 3, "disagree": 0}, "mean_difference": 0.0467, "mean_absolute_difference_as_percent_of_the_mean_size": 0.4, "mean_absolute_difference_in_changes_between_members_as_percent_of_their_mean_size": 4.8}, "PBEsol against r²SCAN+rVV10": {"on_each_member's_sign": {"agree": 3, "disagree": 0}, "on_each_pair's_order": {"agree": 3, "disagree": 0}, "mean_difference": 0.77, "mean_absolute_difference_as_percent_of_the_mean_size": 7.2, "mean_absolute_difference_in_changes_between_members_as_percent_of_their_mean_size": 8.1}, "LDA against r²SCAN+rVV10": {"on_each_member's_sign": {"agree": 3, "disagree": 0}, "on_each_pair's_order": {"agree": 3, "disagree": 0}, "mean_difference": 0.497, "mean_absolute_difference_as_percent_of_the_mean_size": 4.7, "mean_absolute_difference_in_changes_between_members_as_percent_of_their_mean_size": 4.8}}}, {"quantity": "the wurtzite phase's e33, in C/m²", "methods_and_checks": ["DFT, for one domain at 0 K, from structures that the learned potential PET-MAD proposed. Each functional has its own relaxations. Against measurements, the constants e of stress-free cells in r²SCAN+rVV10 had errors of −13 to +24% (14 values) in AlN and its alloys."], "members": [{"member": "Mg", "r²SCAN+rVV10": 1.38, "r²SCAN": 1.33, "PBEsol": 1.45, "LDA": 1.54}, {"member": "Ca", "r²SCAN+rVV10": 1.24, "r²SCAN": 1.2, "PBEsol": 1.33, "LDA": 1.4}, {"member": "Zn", "r²SCAN+rVV10": 1.29, "r²SCAN": 1.24, "PBEsol": 1.36, "LDA": 1.43}], "agreement": {"margin": 0.015, "all methods": {"on_each_member's_sign": {"agree": 3, "disagree": 0}, "on_each_pair's_order": {"agree": 3, "disagree": 0}}, "r²SCAN against r²SCAN+rVV10": {"on_each_member's_sign": {"agree": 3, "disagree": 0}, "on_each_pair's_order": {"agree": 3, "disagree": 0}, "mean_difference": -0.0467, "mean_absolute_difference_as_percent_of_the_mean_size": 3.6, "mean_absolute_difference_in_changes_between_members_as_percent_of_their_mean_size": 7.1}, "PBEsol against r²SCAN+rVV10": {"on_each_member's_sign": {"agree": 3, "disagree": 0}, "on_each_pair's_order": {"agree": 3, "disagree": 0}, "mean_difference": 0.0767, "mean_absolute_difference_as_percent_of_the_mean_size": 5.9, "mean_absolute_difference_in_changes_between_members_as_percent_of_their_mean_size": 14.3}, "LDA against r²SCAN+rVV10": {"on_each_member's_sign": {"agree": 3, "disagree": 0}, "on_each_pair's_order": {"agree": 3, "disagree": 0}, "mean_difference": 0.153, "mean_absolute_difference_as_percent_of_the_mean_size": 11.8, "mean_absolute_difference_in_changes_between_members_as_percent_of_their_mean_size": 14.3}}}, {"quantity": "the wurtzite phase's d33 with its plane clamped, in pm/V", "methods_and_checks": ["DFT, for one domain at 0 K, from structures that the learned potential PET-MAD proposed. Each functional has its own relaxations. Against measurements, the constants d of stress-free cells in r²SCAN+rVV10 had errors of −22 to +28% (9 values) in AlN and its alloys."], "members": [{"member": "Mg", "r²SCAN+rVV10": 3.74, "r²SCAN": 3.61, "PBEsol": 4.26, "LDA": 4.31}, {"member": "Ca", "r²SCAN+rVV10": 3.58, "r²SCAN": 3.46, "PBEsol": 4.14, "LDA": 4.16}, {"member": "Zn", "r²SCAN+rVV10": 3.33, "r²SCAN": 3.2, "PBEsol": 3.77, "LDA": 3.8}], "agreement": {"margin": 0.05, "all methods": {"on_each_member's_sign": {"agree": 3, "disagree": 0}, "on_each_pair's_order": {"agree": 3, "disagree": 0}}, "r²SCAN against r²SCAN+rVV10": {"on_each_member's_sign": {"agree": 3, "disagree": 0}, "on_each_pair's_order": {"agree": 3, "disagree": 0}, "mean_difference": -0.127, "mean_absolute_difference_as_percent_of_the_mean_size": 3.6, "mean_absolute_difference_in_changes_between_members_as_percent_of_their_mean_size": 2.4}, "PBEsol against r²SCAN+rVV10": {"on_each_member's_sign": {"agree": 3, "disagree": 0}, "on_each_pair's_order": {"agree": 3, "disagree": 0}, "mean_difference": 0.507, "mean_absolute_difference_as_percent_of_the_mean_size": 14.3, "mean_absolute_difference_in_changes_between_members_as_percent_of_their_mean_size": 29.3}, "LDA against r²SCAN+rVV10": {"on_each_member's_sign": {"agree": 3, "disagree": 0}, "on_each_pair's_order": {"agree": 3, "disagree": 0}, "mean_difference": 0.54, "mean_absolute_difference_as_percent_of_the_mean_size": 15.2, "mean_absolute_difference_in_changes_between_members_as_percent_of_their_mean_size": 26.8}}}, {"quantity": "the wurtzite phase's thickness coupling kt², in %", "methods_and_checks": ["DFT, for one domain at 0 K, from structures that the learned potential PET-MAD proposed. Each functional has its own relaxations. Against measurements, the coupling of stress-free cells in r²SCAN+rVV10 had errors of −4 to +94% (7 values) in AlN and its alloys."], "members": [{"member": "Mg", "r²SCAN+rVV10": 5.4, "r²SCAN": 5.0, "PBEsol": 6.0, "LDA": 6.5}, {"member": "Ca", "r²SCAN+rVV10": 4.4, "r²SCAN": 4.1, "PBEsol": 5.0, "LDA": 5.4}, {"member": "Zn", "r²SCAN+rVV10": 4.3, "r²SCAN": 4.0, "PBEsol": 4.8, "LDA": 5.2}], "agreement": {"margin": 0.15, "all methods": {"on_each_member's_sign": {"agree": 3, "disagree": 0}, "on_each_pair's_order": {"agree": 2, "disagree": 0, "too_close_to_tell": 1}}, "r²SCAN against r²SCAN+rVV10": {"on_each_member's_sign": {"agree": 3, "disagree": 0}, "on_each_pair's_order": {"agree": 2, "disagree": 0, "too_close_to_tell": 1}, "mean_difference": -0.333, "mean_absolute_difference_as_percent_of_the_mean_size": 7.1, "mean_absolute_difference_in_changes_between_members_as_percent_of_their_mean_size": 9.1}, "PBEsol against r²SCAN+rVV10": {"on_each_member's_sign": {"agree": 3, "disagree": 0}, "on_each_pair's_order": {"agree": 2, "disagree": 0, "too_close_to_tell": 1}, "mean_difference": 0.567, "mean_absolute_difference_as_percent_of_the_mean_size": 12.1, "mean_absolute_difference_in_changes_between_members_as_percent_of_their_mean_size": 9.1}, "LDA against r²SCAN+rVV10": {"on_each_member's_sign": {"agree": 3, "disagree": 0}, "on_each_pair's_order": {"agree": 2, "disagree": 0, "too_close_to_tell": 1}, "mean_difference": 1.0, "mean_absolute_difference_as_percent_of_the_mean_size": 21.3, "mean_absolute_difference_in_changes_between_members_as_percent_of_their_mean_size": 18.2}}}, {"quantity": "the wurtzite phase's C33, in GPa", "methods_and_checks": ["DFT, for one domain at 0 K, from structures that the learned potential PET-MAD proposed. Each functional has its own relaxations. Against measurements, the stiffness of stress-free cells in r²SCAN+rVV10 had errors of −16 to +14% (19 values) in AlN and its alloys."], "members": [{"member": "Mg", "r²SCAN+rVV10": 370.0, "r²SCAN": 369.0, "PBEsol": 341.0, "LDA": 356.0}, {"member": "Ca", "r²SCAN+rVV10": 347.0, "r²SCAN": 346.0, "PBEsol": 321.0, "LDA": 335.0}, {"member": "Zn", "r²SCAN+rVV10": 388.0, "r²SCAN": 387.0, "PBEsol": 360.0, "LDA": 377.0}], "agreement": {"margin": 1.5, "all methods": {"on_each_member's_sign": {"agree": 3, "disagree": 0}, "on_each_pair's_order": {"agree": 3, "disagree": 0}}, "r²SCAN against r²SCAN+rVV10": {"on_each_member's_sign": {"agree": 3, "disagree": 0}, "on_each_pair's_order": {"agree": 3, "disagree": 0}, "mean_difference": -1.0, "mean_absolute_difference_as_percent_of_the_mean_size": 0.3, "mean_absolute_difference_in_changes_between_members_as_percent_of_their_mean_size": 0.0}, "PBEsol against r²SCAN+rVV10": {"on_each_member's_sign": {"agree": 3, "disagree": 0}, "on_each_pair's_order": {"agree": 3, "disagree": 0}, "mean_difference": -27.7, "mean_absolute_difference_as_percent_of_the_mean_size": 7.5, "mean_absolute_difference_in_changes_between_members_as_percent_of_their_mean_size": 7.3}, "LDA against r²SCAN+rVV10": {"on_each_member's_sign": {"agree": 3, "disagree": 0}, "on_each_pair's_order": {"agree": 3, "disagree": 0}, "mean_difference": -12.3, "mean_absolute_difference_as_percent_of_the_mean_size": 3.3, "mean_absolute_difference_in_changes_between_members_as_percent_of_their_mean_size": 7.3}}}]}